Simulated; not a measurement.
{"material": "amorphous Ti₃₅Zr₆Te₅₉ oxide", "nominal_atomic_percent": {"O": 66.67, "Te": 19.67, "Ti": 11.67, "Zr": 2.0}, "how_its_cells_were_made": "The learned potential PET-MAD-S 1.6 cooled 6 melts of about 102 atoms (starting temperature 2900 to 3500 K) at 63 to 78 K/ps, with its pressure corrected to DFT's, to 45% of their starting temperature, and then to 300 K in a few ps. VASP, in r²SCAN+rVV10 without spin, then relaxed each glass's atoms and volume at 0 K. Springs kept the hot anions from pairing. So fast a quench leaves more disorder than a real glass has, and the composition may really crystallise or unmix.", "cell": "Number 4 of 6. One cell's values scatter about the glass's.", "atoms_in_the_cell": {"O": 68, "Te": 20, "Ti": 12, "Zr": 2}, "structure": {"method": "A learned potential's quench, last relaxed in r²SCAN+rVV10 by our DFT code.", "cubic_cell_side_angstrom": 11.274, "positions_angstrom": {"O": [[9.1, 5.61, 9.34], [9.29, 5.0, 6.67], [10.81, 11.2, 4.04], [0.42, 4.68, 9.62], [8.5, 9.45, 0.05], [3.64, 7.6, 9.69], [0.68, 3.45, 4.35], [10.81, 10.96, 8.64], [7.14, 4.08, 8.26], [5.0, 4.93, 11.07], [2.34, 6.16, 11.22], [6.83, 5.91, 5.74], [3.95, 5.32, 2.39], [0.13, 8.66, 3.23], [6.8, 2.58, 10.44], [6.77, 5.65, 2.97], [8.33, 0.93, 9.11], [7.57, 7.37, 10.02], [6.24, 9.26, 5.91], [11.22, 6.59, 0.45], [4.94, 7.35, 4.36], [9.21, 7.8, 2.02], [3.47, 2.33, 3.09], [8.65, 7.74, 7.46], [10.89, 6.66, 7.92], [5.51, 10.53, 8.17], [1.55, 1.1, 5.09], [3.29, 10.49, 6.1], [0.91, 2.0, 9.69], [5.79, 3.49, 1.81], [7.79, 11.07, 4.08], [0.19, 6.13, 5.21], [9.87, 2.19, 3.1], [9.18, 3.18, 0.4], [4.96, 0.39, 1.72], [2.52, 1.4, 7.68], [2.6, 8.29, 4.8], [1.05, 8.26, 9.78], [4.63, 1.19, 9.82], [2.88, 5.56, 4.82], [7.8, 0.96, 1.28], [1.1, 1.68, 2.08], [9.91, 4.89, 2.45], [1.26, 6.14, 2.75], [8.01, 1.99, 6.38], [2.98, 3.64, 6.37], [5.91, 7.18, 0.96], [9.12, 6.85, 4.6], [10.17, 0.69, 11.16], [10.71, 8.79, 5.88], [4.49, 3.5, 8.52], [5.77, 3.47, 6.13], [4.32, 8.19, 7.16], [11.14, 9.36, 0.5], [5.66, 9.49, 10.51], [9.75, 2.93, 8.48], [8.35, 10.77, 6.84], [6.15, 1.65, 3.75], [4.78, 10.11, 3.85], [2.67, 3.91, 10.47], [8.16, 3.84, 4.44], [2.9, 5.37, 8.29], [0.65, 4.01, 7.16], [2.85, 10.04, 8.81], [5.54, 6.04, 8.85], [2.65, 10.93, 2.52], [6.53, 9.71, 1.84], [3.38, 10.48, 0.12]], "Te": [[2.49, 8.26, 8.36], [2.92, 1.29, 1.55], [4.51, 4.74, 6.88], [1.28, 7.95, 0.36], [1.07, 4.69, 0.09], [2.97, 6.78, 3.37], [6.09, 8.8, 7.74], [9.5, 1.06, 7.63], [4.27, 9.86, 1.95], [7.08, 5.31, 9.78], [6.9, 7.07, 4.23], [5.13, 3.22, 3.53], [9.59, 9.59, 1.59], [5.99, 2.18, 8.81], [9.51, 7.51, 9.13], [7.04, 0.33, 5.74], [0.59, 9.75, 4.71], [0.44, 0.25, 10.18], [8.68, 3.49, 2.47], [3.19, 1.09, 5.96]], "Ti": [[3.8, 5.68, 9.89], [0.26, 1.69, 3.71], [4.33, 10.66, 9.82], [6.77, 0.21, 2.51], [6.82, 8.58, 0.19], [10.35, 4.55, 8.13], [4.21, 9.05, 5.26], [7.68, 4.17, 6.08], [8.54, 1.7, 10.97], [1.31, 4.63, 5.46], [10.05, 7.05, 6.19], [5.48, 5.44, 1.48]], "Zr": [[2.09, 3.27, 8.52], [10.58, 6.63, 3.14]]}}, "density": {"method": "The volume that VASP's r²SCAN+rVV10 gave after the learned potential's quench.", "known_error": "It was 4% from the measured density (root mean square) in 45 oxide glasses and dense films.", "g_per_cm3": 5.1}, "thermal_conductivity": {"method": "Calculated by the harmonic theory of Allen and Feldman, in r²SCAN+rVV10 without spin, by our plane-wave PAW DFT code. That relaxed the cell's atoms again at its volume, to 0.003 eV/Å, and found its force constants by perturbation theory, at 500 eV and Γ. They were interpolated to 4×4×4 wavevectors, with the long-ranged forces of the Born charges. A mode's diffusivity sums its couplings to the others by the heat flux, and we gave that sum's delta function a Gaussian's standard deviation of 1 meV, which is four spacings of the lower half of the modes. The modes have Bose–Einstein statistics, and the structure is frozen at every temperature. Anharmonicity, the long free paths of sound waves, any electrons' heat and a film's interfaces are left out.", "known_error": "It usually reads low, and it failed its check on films. For about 55 bulk oxide glasses at room temperature, it gave a median 0.8 of the measured value, and 0.65 to 1.1 for eight in ten. About a quarter of those were measured as diffusivities, which we multiplied by our own heat capacities. For 19 oxide and nitride films the median was 0.8 too, but that range was 0.5 to 1.6, and it predicted the changes between one laboratory's films no better than assuming none. In–Zn and In–Ga–Zn oxides read 0.45 to 0.75, and no oxide of Hf or Zr could be checked. Other temperatures are nearly unchecked, and the cold values can be much lower still, as Si₃N₄'s was at 100 K.", "at_300_k_w_per_m_k": 0.672, "along_x_y_and_z_at_300_k_w_per_m_k": [0.687, 0.627, 0.703], "by_temperature_w_per_m_k": {"100 K": 0.347, "150 K": 0.473, "200 K": 0.563, "250 K": 0.627, "300 K": 0.672, "400 K": 0.73, "500 K": 0.763, "600 K": 0.782}}, "dielectric_response": {"method": "Perturbation theory in r²SCAN+rVV10 by our DFT code, on a shifted 2×2×2 mesh, with the ions' part from the harmonic modes at Γ. One soft mode can dominate that part in a cell.", "known_error": "These weren't themselves checked against measurements. In 356 oxide cells both constants were a median 2% above those of a method in VASP, whose static constant erred by about 25% against measured oxides. That one was 1.6 to 1.8 times too high for five of nine films with much La or Zr, and only 0.4 to 0.6 of the four highest measured constants, those of Nb₂O₅, SrTa₂O₆, LaLuO₃ and a bismuth borate.", "electronic_dielectric_constant": 4.92, "static_dielectric_constant": 25.8, "mean_born_charges_e": {"O": -2.4, "Te": 4.45, "Ti": 5.3, "Zr": 5.45}}, "run_times": ["r²SCAN+rVV10 relaxation, perturbation theory with a field and Allen–Feldman sums in our DFT code (102 atoms): 759 s on 16 vCPUs (AMD EPYC)."]}